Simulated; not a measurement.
{"material": "amorphous SiO₂/largely crystalline HfO₂ with an oxide layer of 75% Ho and 25% Ge", "family": "dipole layers between amorphous silica and largely crystalline hafnia", "design": {"dopant": "Ho", "codopant": "Ge", "share": 25}, "added_cations_1e14_per_cm2": {"Ge": 1.81, "Ho": 5.44}, "method": "Learned potentials made this structure. NEP89 quenched the two films, and PET-MAD relaxed them, and then, with every mass set to 25 u, melted the middle of the stack at 5000 K, held it at 3200 K for 4.5 ps, cooled it to 1400 K in 9 ps and then to 100 K, and relaxed it. r²SCAN in our DFT code at 500 eV (PAW, Γ point, dipole correction) then relaxed it for up to 12 steps, towards 0.12 eV/Å. Atoms tagged 0 stayed where the potentials put them, and those tagged 2 moved as one body. The undoped stacks' and crystalline oxides' values were calculated beforehand in our DFT code, with the same PAW files. A threshold shift is the vacuum step of a blank, which is the same stack with a layer of HfO₂, less this stack's. The learned potential is poor for open 4f shells, so it melted Y in place of Ho, and only the DFT relaxation tells the two apart. There Ho is trivalent, with its 4f electrons held in the core, so their levels are left out of the gap.", "check_against_measurements": "This method missed its check: for six elements, differences between mean shifts were 0.32 V off, where 0.25 was allowed and predicting no change gives 0.44. That supports a large change's direction, and not its size. The other quantities are unchecked. No measured shift was compared for Ge. No measured shift was compared for Ho.", "limits": "There is no silicon channel, gate metal or fixed charge, and the layer was put at the interface by hand. The potentials have no explicit long-range electrostatics. PET-MAD's energies favour large dipoles more than r²SCAN's do, so it probably exaggerates differences between layers. The slab's free faces can set its gap. The melt's height is fixed by an assumed volume for each oxide, which the added thickness mostly repeats.", "note": "This is one small glass. Its step scatters from glass to glass by 0.6 to 1.2 V, depending on the layer, so only the mean of many is a prediction. A state's shares are as our DFT code divides it among the atoms, and another division would give other shares.", "caution": "Some of these results are doubtful; see the notes after them.", "zero_of_the_shifts": "The blank only adds HfO₂ to HfO₂, which should shift nothing, yet its vacuum step lies 0.26 ± 0.05 V from that of the stack with no layer, for an unknown cause. So the zero of these shifts is unsure by about that much, and those from the blank were mostly more negative than the measured ones.", "threshold_shift_of_all_cells_V": {"mean": -0.332, "standard_error": 0.077, "cells": 127, "mean_from_the_stack_with_no_layer": -0.067}, "r2SCAN": {"vacuum_step_hafnia_less_silica_eV": -0.528, "slab_gap_eV": 2.992, "highest_filled_state_shares": {"Si": 0.0, "O": 0.95, "Hf": 0.05, "Ho": 0.0, "Ge": 0.0}, "lowest_empty_state_shares": {"Si": 0.0, "O": 0.38, "Hf": 0.62, "Ho": 0.0, "Ge": 0.0}, "threshold_shift_V": -0.633, "largest_force_left_eV_per_angstrom": 0.487, "dopants": {"Ge": {"effective_coordination_number": 4.23, "oxygen_bond_angstrom": 1.801, "share_of_its_oxygens_on_Si": 0.11, "share_of_its_oxygens_on_Hf": 0.67}, "Ho": {"effective_coordination_number": 5.22, "oxygen_bond_angstrom": 2.244, "share_of_its_oxygens_on_Si": 0.31, "share_of_its_oxygens_on_Hf": 0.66}}, "Si_O_Si_bridges": 42, "oxygens_on_one_Si": 12, "O_O_bonds": 0}, "structure_from_the_learned_potentials": {"cell_angstrom": [10.5, 10.5, 30.0], "elements": "Si Si O O Si O Si O Si Si O O O O O O Si O O Si O O Si O O O O O Si O O O O Si O O Si Si O O Si O Si Si O O Si Si O O O O O O Si O O O O O O O Si O O Si O Si Si O O Si O O O O O O Hf O Hf O O O Hf O O O O O O O Hf O O Hf O O O Hf O Hf Hf Hf Hf O Hf O Hf Hf O Hf O O O O O Hf O O Hf Hf O O Hf Hf O O O O O O O O O Hf Hf O O O Hf O Hf Hf O Ho O O O O Ho O O O Ho Ho O O Ge Ho O O O Ge Ho", "tags": "010100001110000111011110010011111110011000011100010101100011100111101110222111122111211111221222111121221221211221212112212121111211122211211112111111111111111111111", "positions_angstrom": [[4.026, 0.804, 6.375], [8.662, 4.548, 10.488], [7.85, 9.579, 5.529], [5.601, 7.423, 10.019], [6.425, 9.243, 6.287], [7.815, 1.216, 8.743], [9.622, 6.257, 6.204], [5.628, 2.714, 9.022], [1.782, 5.761, 11.091], [2.32, 2.773, 10.787], [7.708, 8.481, 14.801], [0.784, 2.546, 5.684], [5.471, 4.987, 5.735], [0.204, 5.222, 5.504], [9.85, 6.064, 7.823], [3.35, 6.087, 11.204], [6.892, 2.047, 9.726], [2.236, 10.086, 9.979], [6.724, 6.075, 7.796], [6.492, 6.214, 9.396], [9.954, 4.331, 9.588], [3.864, 3.385, 10.659], [9.06, 8.097, 13.952], [9.876, 7.841, 5.857], [8.093, 5.905, 5.695], [6.413, 9.855, 12.539], [2.8, 4.302, 5.623], [1.184, 4.244, 7.697], [4.582, 7.176, 11.308], [6.251, 0.933, 10.653], [1.31, 6.301, 9.62], [2.106, 2.093, 9.342], [4.928, 2.624, 19.614], [4.651, 3.903, 9.319], [7.916, 5.941, 10.112], [3.598, 0.368, 7.908], [8.024, 10.09, 8.652], [10.082, 5.383, 13.089], [3.849, 8.567, 11.526], [4.524, 2.376, 6.219], [1.084, 0.961, 5.987], [5.212, 10.276, 5.903], [9.383, 9.387, 6.099], [8.003, 9.884, 11.796], [9.062, 4.584, 12.051], [4.037, 0.493, 11.887], [1.238, 4.073, 6.085], [2.177, 0.593, 8.697], [4.113, 4.438, 7.876], [8.766, 0.219, 16.369], [6.049, 7.687, 5.888], [0.8, 6.181, 12.308], [2.629, 0.649, 5.507], [8.113, 9.554, 10.181], [8.849, 1.617, 17.124], [6.734, 9.429, 7.889], [9.28, 9.691, 7.704], [1.032, 0.646, 7.575], [7.7, 3.245, 10.459], [1.546, 4.179, 10.998], [1.78, 9.646, 12.602], [10.432, 10.447, 5.406], [4.257, 4.004, 6.318], [10.193, 1.855, 18.034], [5.571, 5.016, 10.02], [2.885, 9.896, 11.497], [8.592, 0.798, 12.242], [0.467, 5.274, 8.717], [5.597, 0.769, 12.116], [5.385, 6.654, 12.628], [1.935, 1.926, 12.035], [6.55, 6.152, 6.202], [5.448, 9.801, 23.782], [7.914, 8.382, 22.44], [2.899, 9.924, 23.896], [1.963, 2.68, 20.204], [7.747, 1.501, 18.383], [0.08, 4.966, 21.732], [9.214, 1.05, 20.008], [10.422, 9.952, 23.938], [9.75, 1.378, 23.586], [4.706, 7.056, 18.781], [5.748, 10.364, 16.237], [2.771, 1.266, 18.209], [9.517, 4.715, 23.453], [1.784, 7.23, 17.506], [7.166, 4.217, 14.206], [7.81, 6.541, 20.468], [7.782, 8.383, 18.376], [0.066, 8.26, 21.811], [3.01, 6.582, 23.823], [7.938, 4.53, 22.269], [3.619, 1.181, 20.063], [0.514, 3.041, 23.732], [8.383, 6.407, 23.913], [6.67, 9.986, 22.212], [3.887, 5.994, 15.686], [4.911, 10.156, 20.144], [2.154, 6.774, 20.144], [3.796, 4.121, 16.263], [5.478, 1.326, 21.977], [3.839, 7.541, 16.888], [4.153, 8.264, 23.334], [1.843, 3.037, 22.206], [3.91, 8.437, 20.026], [2.666, 8.291, 21.92], [1.555, 9.988, 22.289], [9.214, 6.482, 13.859], [4.205, 1.078, 23.586], [7.298, 9.297, 16.629], [10.143, 6.859, 19.32], [9.575, 8.057, 23.49], [0.323, 6.467, 23.794], [5.327, 8.164, 21.618], [2.744, 4.829, 21.979], [7.466, 4.316, 18.967], [5.731, 1.768, 24.594], [1.521, 2.959, 18.204], [10.075, 9.842, 19.347], [8.601, 2.987, 24.294], [6.879, 6.356, 22.396], [9.102, 4.805, 20.092], [7.989, 0.897, 22.865], [9.161, 2.897, 20.604], [4.273, 4.965, 23.488], [6.173, 2.844, 18.227], [0.08, 0.989, 21.8], [2.226, 9.95, 20.261], [2.95, 0.934, 14.661], [3.429, 3.042, 23.657], [5.917, 7.664, 16.439], [7.896, 10.168, 20.548], [3.743, 8.862, 15.334], [5.502, 6.794, 23.77], [2.683, 1.173, 22.065], [1.637, 6.492, 22.225], [3.709, 0.376, 16.412], [2.676, 4.72, 18.081], [5.961, 4.32, 24.274], [5.952, 4.484, 16.858], [1.183, 10.211, 14.435], [8.278, 5.821, 16.626], [8.926, 8.291, 20.044], [6.79, 2.835, 23.355], [10.493, 4.107, 13.966], [5.489, 8.253, 14.232], [4.748, 2.293, 16.818], [0.259, 4.55, 18.813], [5.386, 5.107, 21.859], [5.964, 2.082, 12.951], [1.829, 2.768, 14.046], [2.014, 3.115, 16.243], [8.338, 2.834, 16.125], [0.088, 1.349, 14.29], [8.805, 2.405, 13.634], [6.745, 6.371, 18.229], [1.621, 10.195, 16.381], [8.722, 8.591, 12.44], [1.377, 6.015, 18.742], [5.354, 4.189, 12.91], [10.338, 8.746, 14.62], [3.555, 9.26, 18.044], [3.798, 3.819, 14.229], [7.515, 4.525, 15.876], [1.32, 9.332, 18.223]]}, "structure_after_r2SCAN": {"cell_angstrom": [10.5, 10.5, 30.0], "elements": "Si Si O O Si O Si O Si Si O O O O O O Si O O Si O O Si O O O O O Si O O O O Si O O Si Si O O Si O Si Si O O Si Si O O O O O O Si O O O O O O O Si O O Si O Si Si O O Si O O O O O O Hf O Hf O O O Hf O O O O O O O Hf O O Hf O O O Hf O Hf Hf Hf Hf O Hf O Hf Hf O Hf O O O O O Hf O O Hf Hf O O Hf Hf O O O O O O O O O Hf Hf O O O Hf O Hf Hf O Ho O O O O Ho O O O Ho Ho O O Ge Ho O O O Ge Ho", "tags": "010100001110000111011110010011111110011000011100010101100011100111101110222111122111211111221222111121221221211221212112212121111211122211211112111111111111111111111", "positions_angstrom": [[4.026, 0.804, 6.375], [8.647, 4.564, 10.473], [7.85, 9.579, 5.529], [5.625, 7.488, 9.963], [6.425, 9.243, 6.287], [7.815, 1.216, 8.743], [9.622, 6.257, 6.204], [5.628, 2.714, 9.022], [1.782, 5.912, 10.89], [2.33, 2.919, 10.678], [7.791, 8.628, 14.747], [0.784, 2.546, 5.684], [5.471, 4.987, 5.735], [0.204, 5.222, 5.504], [9.85, 6.064, 7.823], [3.333, 6.257, 11.007], [6.896, 2.056, 9.729], [2.251, 10.1, 9.993], [6.724, 6.075, 7.796], [6.506, 6.25, 9.387], [9.874, 4.322, 9.512], [3.908, 3.438, 10.689], [9.145, 8.209, 13.915], [9.876, 7.841, 5.857], [8.093, 5.905, 5.695], [6.432, 9.879, 12.536], [2.8, 4.302, 5.623], [1.184, 4.244, 7.697], [4.611, 7.248, 11.244], [6.257, 0.957, 10.671], [1.138, 6.532, 9.53], [2.176, 2.091, 9.312], [5.052, 2.671, 19.476], [4.675, 3.925, 9.317], [7.903, 5.972, 10.149], [3.598, 0.368, 7.908], [8.024, 10.09, 8.652], [10.123, 5.427, 13.048], [3.938, 8.651, 11.582], [4.524, 2.376, 6.219], [1.084, 0.961, 5.987], [5.212, 10.276, 5.903], [9.383, 9.387, 6.099], [8.014, 9.962, 11.789], [9.121, 4.594, 12.022], [4.015, 0.617, 11.859], [1.238, 4.073, 6.085], [2.177, 0.593, 8.697], [4.113, 4.438, 7.876], [8.94, 0.333, 16.356], [6.049, 7.687, 5.888], [0.902, 6.078, 12.241], [2.629, 0.649, 5.507], [8.115, 9.583, 10.183], [8.969, 1.758, 17.068], [6.734, 9.429, 7.889], [9.28, 9.691, 7.704], [1.032, 0.646, 7.575], [7.662, 3.272, 10.488], [1.646, 4.377, 10.375], [1.82, 9.783, 12.613], [10.432, 10.447, 5.406], [4.257, 4.004, 6.318], [10.286, 2.143, 17.961], [5.579, 5.058, 10.001], [2.933, 9.94, 11.501], [8.596, 0.885, 12.23], [0.467, 5.274, 8.717], [5.599, 0.793, 12.133], [5.403, 6.602, 12.514], [1.798, 2.32, 12.015], [6.55, 6.152, 6.202], [5.635, 9.93, 23.717], [8.101, 8.511, 22.374], [3.085, 10.054, 23.83], [2.099, 2.821, 20.14], [7.896, 1.625, 18.349], [0.251, 5.098, 21.666], [9.313, 1.159, 19.946], [10.608, 10.081, 23.873], [9.937, 1.507, 23.52], [4.96, 7.21, 18.731], [5.908, 10.628, 16.658], [2.851, 1.434, 18.106], [9.704, 4.844, 23.387], [2.115, 7.295, 17.335], [7.2, 4.336, 14.148], [8.192, 6.629, 20.366], [7.99, 8.473, 18.318], [0.249, 8.36, 21.728], [3.196, 6.711, 23.758], [8.125, 4.659, 22.203], [3.699, 1.268, 19.96], [0.7, 3.17, 23.667], [8.57, 6.537, 23.848], [6.856, 10.115, 22.147], [4.274, 6.246, 15.518], [5.027, 10.279, 20.138], [2.374, 6.905, 20.067], [3.916, 4.358, 16.161], [5.665, 1.455, 21.911], [4.093, 7.732, 16.87], [4.34, 8.393, 23.268], [2.03, 3.166, 22.141], [4.095, 8.541, 19.983], [2.853, 8.42, 21.854], [1.741, 10.117, 22.224], [9.283, 6.59, 13.757], [4.392, 1.207, 23.521], [7.424, 9.445, 16.639], [10.609, 7.474, 18.933], [9.762, 8.186, 23.425], [0.51, 6.596, 23.729], [5.529, 8.256, 21.558], [2.93, 4.958, 21.913], [7.586, 4.354, 18.935], [5.918, 1.897, 24.529], [1.642, 3.156, 18.158], [10.277, 10.095, 19.273], [8.787, 3.116, 24.229], [7.066, 6.485, 22.33], [9.175, 4.741, 20.128], [8.176, 1.027, 22.799], [9.266, 2.925, 20.773], [4.459, 5.094, 23.422], [6.268, 2.907, 18.086], [0.282, 1.103, 21.75], [2.363, 10.059, 20.191], [2.975, 1.089, 14.65], [3.616, 3.171, 23.591], [6.18, 7.78, 16.441], [8.059, 10.247, 20.46], [4.123, 9.073, 15.305], [5.688, 6.923, 23.704], [2.87, 1.302, 21.999], [1.823, 6.621, 22.16], [3.82, 0.51, 16.378], [2.833, 4.877, 18.055], [6.148, 4.45, 24.209], [6.074, 4.641, 16.836], [1.224, 10.338, 14.448], [8.429, 5.886, 16.551], [9.21, 8.451, 19.92], [6.977, 2.964, 23.289], [10.494, 4.189, 13.993], [5.657, 8.004, 14.243], [4.781, 2.53, 16.655], [0.364, 4.829, 18.845], [5.584, 5.235, 21.784], [5.966, 2.104, 12.978], [1.868, 2.91, 14.088], [2.087, 3.397, 16.207], [8.357, 2.904, 16.033], [0.136, 1.478, 14.305], [8.88, 2.496, 13.595], [6.978, 6.469, 18.186], [1.787, 10.185, 16.342], [8.822, 8.711, 12.41], [1.581, 6.205, 18.64], [5.417, 4.197, 12.845], [10.425, 8.82, 14.607], [3.679, 9.383, 18.037], [3.839, 3.984, 14.161], [7.603, 4.619, 15.814], [1.448, 9.308, 18.2]]}, "notes_on_the_results": {"known_limit": "Where our DFT code holds a lanthanide's 4f shell in the core, it uses pslibrary's PAW files with an added f projector. That projector was set by agreement with VASP, so a repeat in VASP isn't wholly independent. "}, "run_times": ["melt and quench of 2 cells with the learned potential PET-MAD, 64 runs (165 atoms): 2,125 to 6,753 s each on 4 vCPUs (AMD EPYC, Intel Xeon).", "r²SCAN relaxation in our DFT code, 128 runs (165 atoms): 125 to 867 s each on 16 vCPUs (AMD EPYC, Intel Xeon).", "HSE06 single point in our DFT code, 4 runs (165 atoms): 452 to 1,089 s each on 16 vCPUs (AMD EPYC, Intel Xeon)."]}